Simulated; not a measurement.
{"formula": "SrZrO3", "space_group": "Imma", "property": "electronic permittivity and Born charges", "method": {"name": "HSE06 perturbation theory, with the ions held, on the structure from r²SCAN", "program": "dft", "known_error": "In our tests of HSE06 on 19 crystals without moments, the electronic permittivity was typically 2% from the measured one, and at worst 35% too low."}, "notes": ["The indices and the reflectance, at normal incidence, hold well below the gap and above the vibrations, and the polarisability is by Clausius and Mossotti's relation. A single permittivity is a mean over directions, and the single index and the reflectance follow from the mean electronic permittivity. The principal indices are listed lowest first, and the birefringence is their spread.", "Tensors have x along a and y in the plane of a and b, and a Born tensor is that of the atom at its site's listed position, with a row for each direction of the field. An element's sites are numbered in the structure's order.", "The structure's stability wasn't tested in HSE06.", "The remaining notes are on the crystal's structure and ground state.", "The gap in r²SCAN is typically 20 to 30% too narrow, by our tests."], "structure": {"cell": {"a": 5.825, "b": 8.181, "c": 5.843}, "sites": [["Sr", "4e", 0, 0.25, 0.4895], ["Zr", "4a", 0, 0, 0], ["O", "4e", 0, 0.25, 0.9179], ["O", "8g", 0.25, 0.0451, 0.25]], "relaxed_in": "r²SCAN", "starting_structure": "a calculated one from the Materials Project"}, "values": {"electronic_permittivity": 4.01, "refractive_index": 2.0, "principal_refractive_indices": [1.996, 2.0, 2.012], "birefringence": 0.016, "reflectance_below_the_gap": 0.112, "electronic_polarisability_Å3_per_formula_unit": 8.33, "electronic_permittivity_tensor": [[3.99, 0, 0], [0, 4.0, 0], [0, 0, 4.05]], "born_charges_e": [{"site": "Sr", "mean": 2.48, "tensor": [[2.47, 0, 0], [0, 2.39, 0], [0, 0, 2.59]]}, {"site": "Zr", "mean": 5.75, "tensor": [[5.64, 0, 0], [0, 5.79, -0.3], [0, 0.53, 5.8]]}, {"site": "O1", "mean": -2.74, "tensor": [[-1.74, 0, 0], [0, -4.47, 0], [0, 0, -2.03]]}, {"site": "O2", "mean": -2.74, "tensor": [[-3.19, 0, -1.35], [0, -1.86, 0], [-1.3, 0, -3.18]]}]}, "ground_state": {"method": "r²SCAN", "program": "dft", "energy_above_hull_meV_per_atom": 0, "magnetic_order": "none"}, "run_times": {"this_property": ["HSE06 single point (10 atoms, 16 k-points): 7 s on 16 vCPUs (AMD EPYC).", "HSE06 DFPT permittivity and Born charges with their ground state (10 atoms, 16 k-points, 144-point k-mesh for the field's response in a reduced basis, 256-point k-mesh for the sum of the electric susceptibility, 2×2×2 k-mesh for the exact exchange in that response): 12 min on 16 vCPUs (AMD EPYC).", "Together these used 3.2 vCPU-hours."]}}